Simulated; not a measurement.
{"formula": "Ba2CaIn2P4", "space_group": "C2/m", "property": "surface energy and band edges", "of": {"face": "(0 1 0)", "termination": "Ba2CaIn2P4, with Ba2CaIn2P4 at 2.09 Å beneath it as cut"}, "method": {"name": "r²SCAN+rVV10 on a slab, with HSE06 for the band edges that are marked so", "program": "dft", "known_error": "In our tests on ten faces, ionisation energies were on average 0.4 eV off in HSE06 and 0.8 in r²SCAN, and up to 1.1 and 1.7 too low (MgO), and seven faces' affinities 0.3 and 0.4 eV off on average, and up to 0.9 and 1.2; the surface energy is untested."}, "notes": ["The band edges are the crystal's own, and leave out the face's states in the gap.", "The cut breaks 10.4 Ba–P (3.31 to 3.42 Å), 3.5 Ca–P (2.93 Å) and 3.5 In–P (2.60 Å) bonds per nm², for the two new faces together.", "The slab is bare and stoichiometric. A learned potential (PET-OMat) chose its cut and starting positions, from which r²SCAN+rVV10 relaxed it, with its middle held. A reconstruction may have been missed."], "caution": "Some of these results are doubtful; see the notes after them.", "structure": {"cell": {"a": 16.009, "b": 4.176, "c": 7.614, "beta": 108.73}, "sites": [["Ba", "4i", 0.1219, 0, 0.5464], ["Ca", "2a", 0, 0, 0], ["In", "4i", 0.3339, 0, 0.0098], ["P", "4i", 0.2141, 0, 0.2025], ["P", "4i", 0.4807, 0, 0.254]], "relaxed_in": "r²SCAN+rVV10", "starting_structure": "a calculated one from the Alexandria database", "slab": {"atoms": 72, "thickness_A": 16.7, "surface_cell": {"a": 7.61, "b": 15.36, "gamma": 80.7}}}, "values": {"surface_energy_J_per_m2": 0.96, "ionisation_energy_eV": 3.68, "electron_affinity_eV": 2.92, "ionisation_energy_hse06_eV": 3.83, "electron_affinity_hse06_eV": 2.7, "gap_at_face_eV": 0.19, "filled_surface_states_above_valence_top_eV": 0.18, "empty_surface_states_below_conduction_bottom_eV": 0.4, "tensile_surface_stress_averaged_over_directions_N_per_m": 0.9, "outer_atoms_move_out_from_slab_middle_A": {"Ca": -0.26, "Ba": -0.07, "P": {"least": -0.18, "greatest": -0.04}, "In": 0.64}}, "ground_state": {"method": "r²SCAN+rVV10", "program": "dft", "energy_above_hull_meV_per_atom": 12, "magnetic_order": "none"}, "notes_on_the_results": {"notes": ["Relaxing forms new P–P bonds of 2.12 Å.", "HSE06 was run on a mesh that is coarse for a slab with no gap, so its band edges are less sure.", "The remaining notes are on the crystal's structure and ground state.", "At its size, the gap in r²SCAN+rVV10 is typically 20 to 40% too narrow, by our tests, and can be under half the real one."]}, "run_times": {"this_property": ["The learned potential PET-OMat, first guess at the structure, which DFT may not use (9 atoms): 9 s on 4 vCPUs (AMD EPYC).", "The learned potential PET-OMat, screening and relaxations of candidate slabs, 3 runs (at most 128 atoms): from 33 s (1 face) to 10 min (14 faces) on 16 vCPUs, summing to 14 min.", "r²SCAN+rVV10 relaxation in a fixed cell, 7 runs (cell with vacuum): from 15 s (18 atoms, 18 k-points, 4 steps) to 94 s (72 atoms, 15 k-points, 7 steps) on 16 vCPUs (AMD EPYC), summing to 4.8 min.", "r²SCAN+rVV10 single point, 8 runs: from 12 s (18 atoms, 28 k-points, cell with vacuum) to 1.9 min (72 atoms, 32 k-points, cell with vacuum) on 16 vCPUs (AMD EPYC), summing to 4.5 min.", "r²SCAN+rVV10 single point, 4 runs: from 12 s (9 atoms, 140 k-points) to 14 s (18 atoms, 12 k-points, cell with vacuum) on 4 vCPUs (AMD EPYC), summing to 52 s.", "r²SCAN+rVV10 single point with band energies, 3 runs (cell with vacuum): from 36 s (27 atoms, 28 k-points, bands at 26 k-points) to 2.9 min (72 atoms, 32 k-points, bands at 17 k-points) on 16 vCPUs (AMD EPYC), summing to 4.1 min.", "r²SCAN+rVV10 single point with band energies (9 atoms, 80 k-points, bands at 1 k-point): 7 s on 4 vCPUs (AMD EPYC).", "HSE06 single point with band energies (9 atoms, 80 k-points, bands at 5 k-points): 21 s on 16 vCPUs (AMD EPYC).", "HSE06 single point, 3 runs (cell with vacuum): from 28 s (18 atoms, 8 k-points) to 2.2 min (45 atoms, 6 k-points) on 16 vCPUs (AMD EPYC), summing to 3.1 min.", "Together these used 8.2 vCPU-hours.", "These runs were for 3 cuts of its faces together."]}}